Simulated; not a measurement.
{"series": "GaN with 4 X on cation sites and 2 Ta on cation sites, in a cell of 48 formula units, stress-free", "what_changes": "the element X", "about": "These values are gathered from the members' own records, and the series may have further members that aren't given here. A pair of members is compared in the methods that have both. The methods disagree on it if two put it in opposite orders, each by more than any stated margin, and it's otherwise too close to tell if one is within that margin. Signs are counted likewise. A percentage is null where the mean size is within the margin. Agreement between methods doesn't show that they're right.", "quantities": [{"quantity": "the rock salt phase's energy over the wurtzite phase's, in meV per formula unit", "methods_and_checks": ["DFT, from structures that the learned potential PET-MAD proposed. Each semilocal functional has its own relaxations, and any other method is a single point on those of r²SCAN+rVV10. Rock salt's cations are always quasi-random. The nearest checks against measurements follow, for r²SCAN+rVV10. The dopant's share past which rock salt is lower than wurtzite, against where it first appears in films: 33% off on 4 values (mark 25%). This missed our marks. It's 49% against 35 to 40% in AlScN, 37% against 58% in ZnMgO, and 19% against 30% in AlCrN."], "members": [{"member": "Mg", "r²SCAN+rVV10": 712.8, "r²SCAN": 767.7, "PBEsol": 681.6, "LDA": 693.3, "HSE06": 772.9}, {"member": "Ca", "note": "Its own record lists a doubt. In r²SCAN, the rock salt phase distorted past our own limit of 0.40 Å rms.", "r²SCAN+rVV10": 680.1, "PBEsol": 643.7, "LDA": 652.3, "HSE06": 747.3}, {"member": "Zn", "r²SCAN+rVV10": 788.1, "r²SCAN": 843.5, "PBEsol": 759.7, "LDA": 777.1, "HSE06": 847.3}], "agreement": {"margin": 2.0, "all methods": {"on_each_member's_sign": {"agree": 3, "disagree": 0}, "on_each_pair's_order": {"agree": 3, "disagree": 0}}, "PBEsol against r²SCAN+rVV10": {"on_each_member's_sign": {"agree": 3, "disagree": 0}, "on_each_pair's_order": {"agree": 3, "disagree": 0}, "mean_difference": -32.0, "mean_absolute_difference_as_percent_of_the_mean_size": 4.4, "mean_absolute_difference_in_changes_between_members_as_percent_of_their_mean_size": 7.4}, "LDA against r²SCAN+rVV10": {"on_each_member's_sign": {"agree": 3, "disagree": 0}, "on_each_pair's_order": {"agree": 3, "disagree": 0}, "mean_difference": -19.4, "mean_absolute_difference_as_percent_of_the_mean_size": 2.7, "mean_absolute_difference_in_changes_between_members_as_percent_of_their_mean_size": 15.6}, "HSE06 against r²SCAN+rVV10": {"on_each_member's_sign": {"agree": 3, "disagree": 0}, "on_each_pair's_order": {"agree": 3, "disagree": 0}, "mean_difference": 62.2, "mean_absolute_difference_as_percent_of_the_mean_size": 8.6, "mean_absolute_difference_in_changes_between_members_as_percent_of_their_mean_size": 7.4}, "r²SCAN against r²SCAN+rVV10": {"on_each_member's_sign": {"agree": 2, "disagree": 0}, "on_each_pair's_order": {"agree": 1, "disagree": 0}, "mean_difference": 55.2, "mean_absolute_difference_as_percent_of_the_mean_size": 7.3, "mean_absolute_difference_in_changes_between_members_as_percent_of_their_mean_size": 0.7}}}, {"quantity": "the wurtzite phase's gap, in eV", "methods_and_checks": ["DFT, from structures that the learned potential PET-MAD proposed. Each semilocal functional has its own relaxations, and any other method is a single point on those of r²SCAN+rVV10. The gap counts a defect's level. The nearest checks against measurements follow. The HSE06 gap, against AlScN, AlBN, AlYN and ZnMgO films: 12% off on 13 values (mark 10%); the changes are 39% off; 7 of 8 go the right way. This missed our marks."], "members": [{"member": "Mg", "r²SCAN+rVV10": 2.3, "r²SCAN": 2.29, "PBEsol": 1.82, "LDA": 2.03, "HSE06": 3.17}, {"member": "Ca", "r²SCAN+rVV10": 1.91, "r²SCAN": 1.91, "PBEsol": 1.48, "LDA": 1.67, "HSE06": 2.81}, {"member": "Zn", "r²SCAN+rVV10": 2.07, "r²SCAN": 2.07, "PBEsol": 1.62, "LDA": 1.83, "HSE06": 2.98}], "agreement": {"margin": 0.03, "all methods": {"on_each_member's_sign": {"agree": 3, "disagree": 0}, "on_each_pair's_order": {"agree": 3, "disagree": 0}}, "r²SCAN against r²SCAN+rVV10": {"on_each_member's_sign": {"agree": 3, "disagree": 0}, "on_each_pair's_order": {"agree": 3, "disagree": 0}, "mean_difference": -0.00333, "mean_absolute_difference_as_percent_of_the_mean_size": 0.2, "mean_absolute_difference_in_changes_between_members_as_percent_of_their_mean_size": 2.6}, "PBEsol against r²SCAN+rVV10": {"on_each_member's_sign": {"agree": 3, "disagree": 0}, "on_each_pair's_order": {"agree": 3, "disagree": 0}, "mean_difference": -0.453, "mean_absolute_difference_as_percent_of_the_mean_size": 21.7, "mean_absolute_difference_in_changes_between_members_as_percent_of_their_mean_size": 12.8}, "LDA against r²SCAN+rVV10": {"on_each_member's_sign": {"agree": 3, "disagree": 0}, "on_each_pair's_order": {"agree": 3, "disagree": 0}, "mean_difference": -0.25, "mean_absolute_difference_as_percent_of_the_mean_size": 11.9, "mean_absolute_difference_in_changes_between_members_as_percent_of_their_mean_size": 7.7}, "HSE06 against r²SCAN+rVV10": {"on_each_member's_sign": {"agree": 3, "disagree": 0}, "on_each_pair's_order": {"agree": 3, "disagree": 0}, "mean_difference": 0.893, "mean_absolute_difference_as_percent_of_the_mean_size": 42.7, "mean_absolute_difference_in_changes_between_members_as_percent_of_their_mean_size": 10.3}}}, {"quantity": "the barrier to uniform reversal by the layered hexagonal structure, in meV per formula unit", "methods_and_checks": ["DFT, from structures that the learned potential PET-MAD proposed. Each semilocal functional has its own relaxations, and any other method is a single point on those of r²SCAN+rVV10. A barrier is its top over the starting state, so it leaves out the larger climb from any lower structure on the way. Barriers have no measured values. The nearest checks against measurements follow, for r²SCAN+rVV10. The steepest slope of a uniform reversal's energy against its polarisation, in stress-free cells, against alloy films' coercive fields: 4.0 times as large on 9 values (mark 50%). This missed our marks. In clamped AlScN it's 6 times. Films switch by nuclei and moving walls. That slope's relative changes, against those of coercive fields: the changes are 39% off; 12 of 14 go the right way. This met our marks."], "members": [{"member": "Mg", "r²SCAN+rVV10": 391.1, "r²SCAN": 398.5, "PBEsol": 371.0, "LDA": 384.1, "HSE06": 393.5}, {"member": "Ca", "r²SCAN+rVV10": 374.4, "r²SCAN": 382.5, "PBEsol": 351.8, "LDA": 362.8, "HSE06": 379.7}, {"member": "Zn", "r²SCAN+rVV10": 415.3, "r²SCAN": 421.1, "PBEsol": 394.3, "LDA": 409.9, "HSE06": 415.2}], "agreement": {"margin": 2.0, "all methods": {"on_each_member's_sign": {"agree": 3, "disagree": 0}, "on_each_pair's_order": {"agree": 3, "disagree": 0}}, "r²SCAN against r²SCAN+rVV10": {"on_each_member's_sign": {"agree": 3, "disagree": 0}, "on_each_pair's_order": {"agree": 3, "disagree": 0}, "mean_difference": 7.1, "mean_absolute_difference_as_percent_of_the_mean_size": 1.8, "mean_absolute_difference_in_changes_between_members_as_percent_of_their_mean_size": 5.6}, "PBEsol against r²SCAN+rVV10": {"on_each_member's_sign": {"agree": 3, "disagree": 0}, "on_each_pair's_order": {"agree": 3, "disagree": 0}, "mean_difference": -21.2, "mean_absolute_difference_as_percent_of_the_mean_size": 5.4, "mean_absolute_difference_in_changes_between_members_as_percent_of_their_mean_size": 6.1}, "LDA against r²SCAN+rVV10": {"on_each_member's_sign": {"agree": 3, "disagree": 0}, "on_each_pair's_order": {"agree": 3, "disagree": 0}, "mean_difference": -8.0, "mean_absolute_difference_as_percent_of_the_mean_size": 2.0, "mean_absolute_difference_in_changes_between_members_as_percent_of_their_mean_size": 15.2}, "HSE06 against r²SCAN+rVV10": {"on_each_member's_sign": {"agree": 3, "disagree": 0}, "on_each_pair's_order": {"agree": 3, "disagree": 0}, "mean_difference": 2.53, "mean_absolute_difference_as_percent_of_the_mean_size": 0.7, "mean_absolute_difference_in_changes_between_members_as_percent_of_their_mean_size": 13.2}}}, {"quantity": "the barrier on the lowest free path found, in meV per formula unit", "methods_and_checks": ["DFT, from structures that the learned potential PET-MAD proposed. Each semilocal functional has its own relaxations, and any other method is a single point on those of r²SCAN+rVV10. A barrier is its top over the starting state, so it leaves out the larger climb from any lower structure on the way. On a free path the rows of atoms needn't reverse in step, so its barrier depends on the cell's size. The main method is r²SCAN+rVV10. The other methods have only the saddle that is highest in the main one. Barriers have no measured values. The nearest checks against measurements follow, for r²SCAN+rVV10. The steepest slope of a uniform reversal's energy against its polarisation, in stress-free cells, against alloy films' coercive fields: 4.0 times as large on 9 values (mark 50%). This missed our marks. In clamped AlScN it's 6 times. Films switch by nuclei and moving walls. That slope's relative changes, against those of coercive fields: the changes are 39% off; 12 of 14 go the right way. This met our marks."], "members": [{"member": "Mg", "r²SCAN+rVV10": 111.0, "r²SCAN": 105.2, "PBEsol": 104.2, "LDA": 111.3, "HSE06": 102.0}, {"member": "Ca", "r²SCAN+rVV10": 96.1, "r²SCAN": 90.9, "PBEsol": 90.4, "LDA": 96.7, "HSE06": 88.7}, {"member": "Zn", "r²SCAN+rVV10": 114.4, "r²SCAN": 108.2, "PBEsol": 107.2, "LDA": 114.9, "HSE06": 104.6}], "agreement": {"margin": 2.0, "all methods": {"on_each_member's_sign": {"agree": 3, "disagree": 0}, "on_each_pair's_order": {"agree": 3, "disagree": 0}}, "r²SCAN against r²SCAN+rVV10": {"on_each_member's_sign": {"agree": 3, "disagree": 0}, "on_each_pair's_order": {"agree": 3, "disagree": 0}, "mean_difference": -5.73, "mean_absolute_difference_as_percent_of_the_mean_size": 5.3, "mean_absolute_difference_in_changes_between_members_as_percent_of_their_mean_size": 5.5}, "PBEsol against r²SCAN+rVV10": {"on_each_member's_sign": {"agree": 3, "disagree": 0}, "on_each_pair's_order": {"agree": 3, "disagree": 0}, "mean_difference": -6.57, "mean_absolute_difference_as_percent_of_the_mean_size": 6.1, "mean_absolute_difference_in_changes_between_members_as_percent_of_their_mean_size": 8.2}, "LDA against r²SCAN+rVV10": {"on_each_member's_sign": {"agree": 3, "disagree": 0}, "on_each_pair's_order": {"agree": 3, "disagree": 0}, "mean_difference": 0.467, "mean_absolute_difference_as_percent_of_the_mean_size": 0.4, "mean_absolute_difference_in_changes_between_members_as_percent_of_their_mean_size": 1.6}, "HSE06 against r²SCAN+rVV10": {"on_each_member's_sign": {"agree": 3, "disagree": 0}, "on_each_pair's_order": {"agree": 3, "disagree": 0}, "mean_difference": -8.73, "mean_absolute_difference_as_percent_of_the_mean_size": 8.1, "mean_absolute_difference_in_changes_between_members_as_percent_of_their_mean_size": 13.1}}}, {"quantity": "the polarisation that reverses by the layered hexagonal structure, in μC/cm²", "methods_and_checks": ["DFT, from structures that the learned potential PET-MAD proposed. Each semilocal functional has its own relaxations, and any other method is a single point on those of r²SCAN+rVV10. The nearest checks against measurements follow, for r²SCAN+rVV10. The polarisation, against the remanent one of AlScN, AlBN, AlYN, AlGdN, GaScN and ZnMgO films: 7% off on 15 values (mark 10%); the changes are 37% off; 6 of 6 go the right way. This met our marks."], "members": [{"member": "Mg", "r²SCAN+rVV10": 130.8, "r²SCAN": 130.2, "PBEsol": 130.4, "LDA": 133.1}, {"member": "Ca", "r²SCAN+rVV10": 126.7, "r²SCAN": 126.2, "PBEsol": 126.5, "LDA": 129.1}, {"member": "Zn", "r²SCAN+rVV10": 132.2, "r²SCAN": 131.6, "PBEsol": 131.9, "LDA": 134.7}], "agreement": {"margin": 0.3, "all methods": {"on_each_member's_sign": {"agree": 3, "disagree": 0}, "on_each_pair's_order": {"agree": 3, "disagree": 0}}, "r²SCAN against r²SCAN+rVV10": {"on_each_member's_sign": {"agree": 3, "disagree": 0}, "on_each_pair's_order": {"agree": 3, "disagree": 0}, "mean_difference": -0.567, "mean_absolute_difference_as_percent_of_the_mean_size": 0.4, "mean_absolute_difference_in_changes_between_members_as_percent_of_their_mean_size": 1.8}, "PBEsol against r²SCAN+rVV10": {"on_each_member's_sign": {"agree": 3, "disagree": 0}, "on_each_pair's_order": {"agree": 3, "disagree": 0}, "mean_difference": -0.3, "mean_absolute_difference_as_percent_of_the_mean_size": 0.2, "mean_absolute_difference_in_changes_between_members_as_percent_of_their_mean_size": 3.6}, "LDA against r²SCAN+rVV10": {"on_each_member's_sign": {"agree": 3, "disagree": 0}, "on_each_pair's_order": {"agree": 3, "disagree": 0}, "mean_difference": 2.4, "mean_absolute_difference_as_percent_of_the_mean_size": 1.8, "mean_absolute_difference_in_changes_between_members_as_percent_of_their_mean_size": 3.6}}}]}